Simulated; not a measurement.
{"formula": "VMo2Cr", "space_group": "Fm-3m", "property": "Bader charges", "method": {"name": "r²SCAN, with Bader's analysis of the density", "program": "our DFT code", "known_error": "In our tests on over 100 crystals, our DFT code's and VASP's mean charges of an element differed by 0.01 e in the median, and by about 0.3 e at most, in perchlorates, where our DFT code's match a calculation with all the electrons."}, "notes": ["A Bader charge is not an oxidation state: in a salt it's usually smaller, and in an alloy it also counts how the atoms share the space.", "Our own script averages the atoms' charges, and gives any maximum of the density on a bond between two like atoms of a non-metal or metalloid to those atoms.", "Electrons between the atoms, as in an electride, count as an atom's unless the density has a maximum there.", "The remaining notes are on the crystal's structure and ground state.", "r²SCAN puts the magnetic metals Cr, Fe and Co too low in energy beside many of their compounds, so one that has been made can seem unstable, most of all where that element is among its competing phases."], "values": {"mean_charges_e": {"V": 0.66, "Mo": -0.4, "Cr": 0.13}, "mean_basin_volumes_Å3": {"V": 10.4, "Mo": 16.7, "Cr": 11.7}}, "structure": {"cell": {"a": 6.059}, "sites": [["V", "4a", 0, 0, 0], ["Mo", "8c", 0.25, 0.25, 0.25], ["Cr", "4b", 0.5, 0.5, 0.5]], "relaxed_in": "r²SCAN", "starting_structure": "a calculated one from the Alexandria database"}, "ground_state": {"method": "r²SCAN", "program": "our DFT code", "energy_above_hull_meV_per_atom": 112, "magnetic_order": "none"}, "run_times": {"this_property": ["Our DFT code, r²SCAN single point with Bader charges (4 atoms, 16×16×16 k-mesh): 21 s on 4 vCPUs (Intel Xeon)."]}}